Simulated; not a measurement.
{"formula": "TlU2Se6", "space_group": "Immm", "property": "band gap", "method": {"name": "HSE06, without phonons or spin–orbit coupling", "program": "dft", "known_error": "In our tests HSE06 left no gap in two magnets that are measured to have one of about 1 eV or more."}, "notes": ["The calculation keeps the crystal's symmetry, so it could miss a gap that needs orbitals or charges to order, or atoms to pair.", "The remaining notes are on the crystal's structure and ground state.", "A partly filled 5f shell has several states in r²SCAN, and a calculation can end in one that is up to 0.1 eV per atom above the lowest, with another gap and another ranking of the magnetic orders.", "The ground state's moments on uranium are the spins alone, without the orbital moments that spin–orbit coupling brings. The real moments on uranium, and their order, may be quite different, or they may vanish.", "r²SCAN puts the filled 5f levels of uranium too high and the empty ones too low, which can close a gap.", "r²SCAN+rVV10 can give a metal moments that are too large, or that the real one lacks, and can choose the wrong order."], "caution": "The crystal's structure or ground state is in some doubt; see the notes after the results.", "values": {"band_gap_eV": 0.0}, "structure": {"cell": {"a": 4.06, "b": 5.513, "c": 21.764}, "sites": [["Tl", "2a", 0, 0, 0], ["U", "4j", 0.5, 0, 0.3217], ["Se", "4i", 0, 0, 0.2278], ["Se", "8l", 0, 0.2459, 0.396]], "relaxed_in": "r²SCAN+rVV10", "starting_structure": "a calculated one from the Materials Project"}, "ground_state": {"method": "r²SCAN+rVV10", "program": "dft", "energy_above_hull_meV_per_atom": 0, "band_gap_eV": 0.0, "band_gap_with_spin_orbit_eV": 0.0, "magnetic_order": "antiferromagnetic", "kind_of_order_is_decided_in_this_method": false}, "notes_on_the_results": {"notes": ["The remaining notes are on the crystal's structure and ground state.", "The magnetic order is undecided, since the lowest states are too close to rank with confidence.", "Spin–orbit coupling takes the ground state's density of states at the Fermi level from 0.14 to 0.21 per eV per atom."]}, "run_times": {"this_property": ["HSE06 single point with band energies, 4 runs (18 atoms, 30 k-points, bands at 10 k-points, spin-polarised): 11 to 23 min each on 32 vCPUs (AMD EPYC), summing to 76 min.", "PBEsol+U single point, with its SCF unconverged (18 atoms, 12 k-points, spin-polarised): 2.2 min on 4 vCPUs (AMD EPYC).", "PBEsol+U single point, 3 runs (18 atoms, 12 k-points, spin-polarised): 38 s to 9.7 min each on 4 vCPUs (AMD EPYC), summing to 11 min.", "PBEsol+U search for the lowest filling of the orbitals (18 atoms, 12 k-points, spin-polarised, light settings): 16 min on 4 vCPUs (AMD EPYC).", "Together these used 42 vCPU-hours."]}}